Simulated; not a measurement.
{"material": "amorphous As₁₀Se₆₀S₃₀", "family": "selector and phase-change alloys", "design": {"base": "Se", "second": "As", "second_percent": 10, "third": "S", "third_percent": 30, "fourth": null, "fourth_percent": 0}, "nominal_atomic_percent": {"As": 10.0, "S": 30.0, "Se": 60.0}, "method": "One cell of this glass, which learned potentials quenched from the melt and DFT then relaxed. One cell's values scatter about the glass's. The melts were cooled under a load, which was chosen to bring six trial glasses near their measured densities. So fast a quench leaves more disorder than a real glass has, and the composition may really crystallise or unmix. VASP then calculated the cells in r²SCAN+rVV10 at one k-point, without spin. A cell counts as relaxed if no force is over 0.15 eV/Å. A learned potential proposes how the ions follow a strain or a field, and directions in which it slides are pinned. That can leave one cell's modulus a fifth too high. The moduli are Voigt's averages, an upper bound. Neighbours are counted within 0.4 Å of the sum of their covalent radii but not across four-membered rings, and their means are over the atoms. The mean bond length averages each kind of bond's median. The formation energy is from the elements' crystals and molecules, whose runs had their own cutoff and k-meshes, with no correction. The electrons' responses are plain r²SCAN's. The spectrum is of independent electrons on a finer mesh, with the empty bands raised by HSE06's shift. Tauc's line is fitted where α is 100,000 to 400,000 per cm. The index is at 1550 nm, from that spectrum alone. The index leaves out the defects' absorption, below the Tauc gap or under 0.25 eV in r²SCAN. A nearly gapless cell's index can be a fifth from the others'.", "check_against_measurements": {"summary": "Against measurements on chalcogenide films and glasses, this method's mean error, and its root-mean-square error in a change, were: density 3% low and 4% (32 cases, and 1 with no value); Young's modulus 14% low and 20% (32 cases); index 7% high and 11% (18 cases); dielectric constant κ 4% high and 24% (8 cases, and 2 with no value); Tauc gap 22% low and 29% (27 cases). Over amorphous materials of all sorts, they were 1% high and 2% for 50 bond lengths, and 1% high and 13% for 53 coordination numbers. Between like materials the Tauc gap did no better than predicting no change. There were too few cases to judge dielectric constant κ. No formation energy or thermal conductivity was compared.", "properties": {"density": {"bar": "met", "least_change_taken_as_resolved": "10%"}, "Young's modulus": {"bar": "missed, with an error in a change of 20%, against a bar of 13% and 44% for predicting no change", "least_change_taken_as_resolved": "22%"}, "refractive index": {"bar": "missed, with an error in a change of 11%, against a bar of 3.5% and 22% for predicting no change", "least_change_taken_as_resolved": "13%"}, "mean bond length": {"bar": "missed, with an error in a change of 2.7% among films, against a bar of 2% and 22% for predicting no change", "least_change_taken_as_resolved": "4%"}, "mean coordination number": {"bar": "missed, with an error in a change of 13% (15% among films), against a bar of 10% and 69% for predicting no change", "least_change_taken_as_resolved": "17%"}}, "failed": {"Tauc gap, between like materials": "an error in a change of 29%, against a bar of 9% and 24% for predicting no change"}}, "atoms_in_the_cell": {"As": 10, "S": 30, "Se": 60}, "density_g_per_cm3": 3.703, "youngs_modulus_gpa": 11.139, "mean_coordination": 2.12, "mean_bond_length_angstrom": 2.298, "formation_energy_ev_per_atom": 0.079, "static_dielectric_constant": 8.957, "refractive_index": 2.628, "tauc_gap_ev": 1.409, "bulk_modulus_gpa": 11.503, "shear_modulus_gpa": 4.161, "electronic_dielectric_constant": 6.887, "hse06_gap_between_levels_at_gamma_ev": 0.988, "failures": [], "structure_from_the_learned_potential": {"cubic_cell_side_angstrom": 14.27, "positions_angstrom": {"As": [[2.995, 14.212, 6.737], [2.218, 1.666, 4.889], [5.015, 10.656, 10.721], [0.9, 6.22, 14.099], [3.483, 9.205, 1.884], [13.126, 10.948, 14.117], [5.106, 13.9, 12.168], [12.636, 12.662, 9.389], [6.87, 5.935, 9.859], [1.523, 6.798, 3.993]], "S": [[13.229, 3.403, 4.788], [11.005, 11.589, 13.61], [7.572, 8.64, 0.169], [3.393, 10.699, 9.074], [0.842, 1.976, 8.551], [9.931, 1.307, 13.258], [13.696, 5.416, 8.799], [2.397, 5.078, 2.777], [3.951, 11.978, 12.237], [1.375, 0.499, 9.864], [8.229, 13.983, 1.414], [12.408, 5.966, 7.362], [5.575, 1.491, 5.824], [8.471, 11.742, 4.092], [5.991, 6.167, 7.749], [1.553, 0.754, 2.886], [0.224, 8.195, 6.969], [6.068, 7.336, 0.55], [9.969, 10.673, 4.857], [4.835, 13.973, 9.868], [3.516, 4.41, 10.222], [5.816, 4.142, 7.561], [10.327, 5.236, 10.561], [6.111, 6.797, 2.557], [10.316, 3.482, 6.029], [0.008, 4.311, 13.15], [0.261, 2.884, 0.321], [12.755, 4.25, 2.981], [7.858, 13.996, 8.476], [1.767, 6.69, 12.073]], "Se": [[3.135, 8.595, 4.166], [7.407, 13.146, 12.202], [10.347, 10.566, 11.771], [10.704, 7.425, 10.942], [4.54, 8.592, 11.843], [13.135, 1.57, 7.671], [12.405, 8.212, 7.695], [7.476, 8.167, 10.519], [7.097, 10.668, 7.745], [13.064, 8.379, 13.48], [3.974, 8.883, 8.031], [8.645, 4.126, 3.059], [2.226, 8.823, 12.418], [8.161, 1.126, 11.913], [1.019, 3.766, 5.432], [8.487, 4.481, 5.454], [5.602, 9.532, 6.392], [6.436, 4.604, 2.587], [0.915, 12.983, 6.708], [1.211, 6.88, 8.444], [11.551, 1.965, 11.954], [10.094, 11.294, 7.058], [8.984, 5.281, 8.845], [3.938, 12.679, 5.228], [13.154, 12.176, 3.09], [3.744, 3.594, 8.237], [9.256, 13.775, 3.348], [6.302, 1.179, 9.246], [10.532, 6.438, 0.429], [2.087, 11.212, 1.576], [2.996, 1.044, 1.27], [14.254, 7.764, 2.397], [4.468, 3.025, 11.788], [6.472, 0.995, 1.571], [13.289, 13.253, 1.058], [9.695, 0.844, 8.602], [4.331, 2.664, 4.388], [9.431, 4.375, 14.244], [13.725, 0.268, 5.736], [0.331, 11.757, 12.351], [10.359, 12.328, 10.218], [7.901, 4.701, 12.416], [8.645, 9.127, 8.695], [13.839, 10.826, 10.32], [4.634, 13.637, 1.441], [1.119, 11.535, 3.686], [6.084, 13.775, 5.093], [12.988, 14.266, 12.167], [0.762, 1.122, 11.895], [13.013, 7.418, 11.345], [12.762, 8.71, 3.932], [10.076, 1.313, 6.263], [11.069, 7.102, 4.138], [12.632, 2.668, 1.431], [3.085, 5.584, 0.745], [5.584, 10.227, 2.617], [12.471, 11.303, 7.316], [6.597, 10.636, 0.578], [9.697, 7.619, 2.298], [5.599, 4.542, 13.145]]}}, "structure_relaxed_by_dft": {"cubic_cell_side_angstrom": 14.248, "positions_angstrom": {"As": [[2.95, 14.114, 6.58], [2.19, 1.641, 4.827], [4.954, 10.718, 10.721], [0.954, 6.099, 13.978], [3.586, 9.171, 1.925], [13.018, 10.83, 0.033], [5.11, 13.912, 12.081], [12.591, 12.655, 9.532], [6.853, 5.983, 9.783], [1.494, 6.734, 3.969]], "S": [[13.202, 3.381, 4.772], [10.929, 11.57, 13.723], [7.6, 8.69, 0.176], [3.322, 10.758, 9.067], [0.891, 1.863, 8.602], [9.891, 1.357, 13.283], [14.059, 5.355, 8.796], [2.311, 5.01, 2.708], [3.856, 12.045, 12.219], [1.3, 0.307, 9.886], [8.192, 13.953, 1.365], [12.547, 5.733, 7.565], [5.543, 1.504, 5.747], [8.581, 11.949, 4.194], [5.939, 6.233, 7.678], [1.459, 0.722, 2.859], [0.16, 8.06, 6.783], [6.146, 7.3, 0.403], [10.124, 10.88, 4.857], [4.811, 14.003, 9.785], [3.467, 4.463, 10.188], [5.746, 4.222, 7.494], [10.239, 5.322, 10.506], [6.138, 6.67, 2.392], [10.243, 3.479, 5.963], [0.141, 4.169, 13.006], [0.288, 2.836, 0.289], [12.779, 4.279, 2.988], [7.913, 14.036, 8.529], [1.72, 6.736, 11.955]], "Se": [[3.204, 8.421, 4.172], [7.391, 13.117, 12.119], [10.251, 10.593, 11.869], [10.644, 7.508, 10.925], [4.538, 8.612, 11.78], [13.126, 1.625, 7.766], [12.442, 8.013, 7.792], [7.469, 8.187, 10.557], [7.075, 10.754, 7.859], [12.934, 8.365, 13.531], [3.943, 8.962, 8.012], [8.682, 3.976, 2.917], [2.226, 8.828, 12.434], [8.119, 1.164, 11.967], [1.043, 3.702, 5.423], [8.34, 4.259, 5.293], [5.616, 9.659, 6.438], [6.481, 4.487, 2.364], [0.83, 12.914, 6.724], [1.446, 6.873, 8.104], [11.512, 1.902, 11.928], [10.222, 11.344, 7.094], [8.981, 5.397, 8.743], [3.838, 12.753, 4.878], [13.269, 12.267, 3.296], [3.678, 3.654, 8.189], [9.203, 13.982, 3.325], [6.267, 1.231, 9.153], [10.383, 6.56, 0.395], [2.153, 11.19, 1.647], [2.92, 1.017, 1.257], [0.027, 7.724, 2.324], [4.38, 3.017, 11.688], [6.431, 0.974, 1.482], [13.316, 13.241, 1.222], [9.71, 0.969, 8.625], [4.331, 2.609, 4.253], [9.434, 4.432, 14.154], [13.545, 0.166, 5.836], [0.25, 11.683, 12.527], [10.297, 12.396, 10.356], [7.871, 4.666, 12.364], [8.634, 9.185, 8.746], [13.693, 10.767, 10.512], [4.562, 13.611, 1.499], [1.272, 11.456, 3.797], [6.073, 13.741, 5.106], [12.904, 14.146, 12.219], [0.739, 0.965, 11.899], [12.96, 7.384, 11.379], [12.749, 8.783, 3.757], [10.167, 1.29, 6.28], [11.094, 7.152, 4.134], [12.615, 2.756, 1.392], [3.109, 5.536, 0.713], [5.653, 10.206, 2.714], [12.54, 11.124, 7.515], [6.532, 10.641, 0.61], [9.615, 7.627, 2.378], [5.538, 4.403, 13.132]]}}, "run_times": ["melt and quench on a learned NEP in LAMMPS, and an anneal on PET-MAD-S 1.6, 6 runs (100 atoms): 946 to 1,161 s each on 4 vCPUs (AMD EPYC).", "r²SCAN+rVV10 relaxation in VASP, 6 runs (100 atoms): 587 to 3,113 s each on 16 vCPUs (AMD EPYC, Intel Xeon).", "r²SCAN response to a field in VASP, 4 runs (100 atoms): 1,110 to 2,406 s each on 16 vCPUs (AMD EPYC, Intel Xeon).", "r²SCAN+rVV10 force constants in VASP, 4 runs (100 atoms): 492 to 898 s each on 16 vCPUs (AMD EPYC, Intel Xeon).", "r²SCAN+rVV10 elastic constants in VASP, 6 runs (100 atoms): 821 to 1,316 s each on 16 vCPUs (AMD EPYC, Intel Xeon).", "HSE06 levels in VASP, 4 runs (100 atoms): 160 to 312 s each on 16 vCPUs (AMD EPYC, Intel Xeon).", "r²SCAN optical spectrum in VASP, 4 runs (100 atoms): 554 to 1,021 s each on 16 vCPUs (AMD EPYC, Intel Xeon)."]}